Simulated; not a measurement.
{"formula": "PtTe", "space_group": "R-3m", "property": "lattice thermal conductivity", "of": {"temperature_K": 300}, "method": {"name": "the phonons' Boltzmann equation with three-phonon, four-phonon and isotope scattering but none by electrons, and wave-like tunnelling between branches, on forces from r²SCAN+rVV10", "program": "The DFT code, phono3py 4.13 and FourPhonon 1.3, with our own scripts for the force constants", "known_error": "In our test on six metals, against the lattice's part in published calculations that have the electrons' scattering, three came within 15% and three were about 2 to 4 times too high, and four carbides and nitrides that we checked for their high values were 4 to 9 times too high."}, "notes": ["The conductivity is a mean over directions, for the perfect lattice as it is at 0 K, whether or not that survives to this temperature.", "The force constants were fitted to the forces in 108 randomly displaced supercells, without the long-range forces of Born charges, which need a gap.", "Across weak bonds the value is the least sure: in three layered crystals, other random supercells moved it by 11 to 24%, and the ratio of the best direction to the worst by up to 37%.", "The strongest bonds set the cubic forces' share, which says little of a loosely held atom.", "The carriers' medians are weighted by the heat that each mode carries, and that of the free path needn't be the product of the other two. These medians follow whichever modes still carry the heat, so more scattering can raise them.", "The carriers' speed along a direction is only its part that way, and the figures that name no direction are of the mean.", "Branches are counted from the lowest at each wavevector.", "The phonons' mesh has 3,969 wavevectors, and a listed mode's share of the heat is that of all its equivalent wavevectors together. The modes nearest Γ also stand for the longer waves that the mesh misses, so their shares, and those of the lowest frequencies, depend on the mesh.", "Tunnelling between branches is in the conductivity, and is left out of the shares of the heat and of the medians. Tunnelling isn't calculated again for any figure in grains, with one isotope or without four-phonon scattering.", "The grains' walls are taken to scatter every phonon.", "The heat capacity and the diffusivity too are the vibrations' alone.", "The supercells' electrons are smeared by 0.2 eV, which weakens any anomaly that comes from the Fermi surface.", "Wavevectors q are in the reciprocal axes of the conventional cell.", "The values leave out spin–orbit coupling."], "caution": "Some of these results are doubtful; see the notes after them.", "structure": {"cell": {"a": 3.964, "c": 20.212}, "sites": [["Pt", "6c", 0, 0, 0.1301], ["Te", "6c", 0, 0, 0.4024]], "relaxed_in": "r²SCAN+rVV10", "starting_structure": "a measured one from the Crystallography Open Database"}, "values": {"conductivity_W_per_m_K": 9.1, "conductivity_by_axis_W_per_m_K": {"a": 12, "b": 12, "c": 3.4}, "isotopically_pure_conductivity_W_per_m_K": 9.2, "conductivity_in_100_nm_grains_W_per_m_K": 5.0, "lattice_thermal_diffusivity_mm2_per_s": 5.2, "isochoric_heat_capacity_MJ_per_m3_K": 1.75, "heat_carriers": {"median_free_path_nm": 78, "median_speed_km_per_s": 1.5, "median_lifetime_ps": 46, "percent_of_heat_capacity_that_carries_half_the_heat": 2.8}, "heat_carriers_along_the_best_direction": {"median_speed_km_per_s": 1.3, "median_lifetime_ps": 43, "percent_of_heat_capacity_that_carries_half_the_heat": 1.9}, "heat_carriers_along_the_worst_direction": {"median_speed_km_per_s": 0.83, "median_lifetime_ps": 93, "percent_of_heat_capacity_that_carries_half_the_heat": 0.41}, "frequency_below_which_heat_is_carried_cm-1": {"50%": 38, "90%": 68}, "percent_of_heat_by_frequency_cm-1": {"0 to 10": 3, "10 to 20": 16, "20 to 30": 16, "30 to 40": 20, "40 to 50": 17, "50 to 60": 11, "60 to 70": 6, "70 to 80": 3, "80 to 90": 0, "90 to 100": 2, "over 100": 4}, "percent_of_heat_by_branch": {"1": 33, "2": 32, "3": 29, "4": 1, "5": 2, "6": 1, "7 to 12": 2}, "modes_that_carry_the_most_heat": [{"branch": 3, "at": "q = (1/21, 0, 0)", "equivalent_wavevectors": 6, "frequency_cm-1": 16, "speed_km_per_s": 3.4, "lifetime_ps": 180, "percent_of_heat": 2.8}, {"branch": 3, "at": "q = (0, 1/21, 1/3)", "equivalent_wavevectors": 6, "frequency_cm-1": 19, "speed_km_per_s": 2.6, "lifetime_ps": 210, "percent_of_heat": 1.9}, {"branch": 2, "at": "q = (1/21, 0, 1/3)", "equivalent_wavevectors": 6, "frequency_cm-1": 10, "speed_km_per_s": 1.4, "lifetime_ps": 670, "percent_of_heat": 1.7}, {"branch": 3, "at": "q = (1/21, 1/21, 1/3)", "equivalent_wavevectors": 12, "frequency_cm-1": 29, "speed_km_per_s": 2.8, "lifetime_ps": 96, "percent_of_heat": 1.5}, {"branch": 3, "at": "q = (1/21, 1/21, 0)", "equivalent_wavevectors": 6, "frequency_cm-1": 27, "speed_km_per_s": 3.2, "lifetime_ps": 130, "percent_of_heat": 1.4}, {"branch": 3, "at": "q = (0, 2/21, 1/3)", "equivalent_wavevectors": 6, "frequency_cm-1": 31, "speed_km_per_s": 2.9, "lifetime_ps": 130, "percent_of_heat": 1.1}, {"branch": 2, "at": "q = (1/21, 0, 0)", "equivalent_wavevectors": 6, "frequency_cm-1": 9, "speed_km_per_s": 1.9, "lifetime_ps": 220, "percent_of_heat": 1.0}, {"branch": 3, "at": "q = (1/21, 0, 1/3)", "equivalent_wavevectors": 6, "frequency_cm-1": 22, "speed_km_per_s": 2.9, "lifetime_ps": 80, "percent_of_heat": 0.9}], "heat_capacity_weighted_anharmonic_linewidth_percent_of_frequency": 0.57, "cubic_forces_at_classical_thermal_displacements_percent_of_harmonic": 21, "four_phonon_percent_of_heat_carrying_phonons_scattering": 7, "tunnelling_percent_of_conductivity": 1}, "ground_state": {"method": "r²SCAN+rVV10", "program": "dft", "energy_above_hull_meV_per_atom": 0, "magnetic_order": "none"}, "notes_on_the_results": {"notes": ["Its phonons live so long that scattering by electrons, which is left out, may well dominate. So the conductivity may be several times too high, and fall too fast with temperature.", "In r²SCAN+rVV10 the crystal has no gap, or one of under 0.1 eV. Heat that electrons carry, which is most of a good metal's, is left out, and so is their scattering of phonons. In our test, InAs, InSb and black phosphorus, whose calculated gaps are under 0.1 eV, came within 13% of their measured conductivities. Cu, TiC and θ-TaN came within 15% of the lattice's part in published calculations that have that scattering, but W was 4 times as high. Al was about 2 to 3.5 times as high as published even without it. TiN, HfN, TaC and NbC, which were checked for their high values, were 4 to 9 times as high as published lattice parts.", "The conductivity would be 10% higher without four-phonon scattering, and 6% lower in the relaxation-time approximation.", "Our own correction for the longest sound waves, which phono3py's mesh samples poorly, gives 6% of the conductivity.", "A separate calculation of its harmonic spectrum, by frozen waves, found no imaginary mode at its own wavevectors.", "The remaining notes are on the crystal's structure and ground state.", "Learned potentials relaxed some other structures of this formula and put them higher, and DFT didn't calculate them, so one may still be lower."]}, "run_times": {"this_property": ["Drawing of randomly displaced supercells: 1 s on 4 vCPUs (AMD EPYC).", "r²SCAN+rVV10 single point, 108 runs: from 9 s (16 atoms, 48 k-points) to 57 s (32 atoms, 75 k-points) on 16 vCPUs (AMD EPYC), summing to 36 min.", "r²SCAN+rVV10 single point, 4 runs (16 atoms, 3×3×3 k-mesh): 11 to 12 s each on 4 vCPUs (AMD EPYC), summing to 47 s.", "phono3py and FourPhonon, phonon Boltzmann transport with three-phonon scattering and randomly sampled four-phonon processes, after a fit of force constants to given forces (4 atoms, 3,969 three-phonon q-points): 3.7 min on 16 vCPUs (Intel Xeon).", "Together these used 11 vCPU-hours."]}}